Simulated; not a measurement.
{"formula": "Hf2ON2", "space_group": "P1", "property": "point defect", "of": {"defect": "F on O's site", "site": ["O", "1a", 0.5558, 0.0291, 0.7769]}, "method": {"name": "r²SCAN supercell at one k-point, searched from several starting structures in PBEsol, corrected for its size, and set against HSE06's band edges", "program": "VASP 6.6.1, with our DFT code for the band edges and the permittivity, and pydefect 0.10.1 for the correction"}, "notes": ["The remaining notes are on the crystal's structure and ground state.", "The gap in r²SCAN is typically 20 to 30% too narrow, by our tests."], "caution": "Some of these results are doubtful; see the notes after them.", "values": {"host_band_gap_eV": 3.16, "stable_charges": [1], "further_charges_may_be_stable": true, "transition_levels": [], "formation_energy_with_fermi_level_at_valence_band_top_eV": {"+1": -1.49}, "formation_energy_with_fermi_level_in_mid_gap_eV": 0.09, "growth_for_these_energies": {"favours_the_defect": "most", "chemical_potentials_from_elements_at_0_K_eV": {"F": -4.68, "O": -4.59}, "in_equilibrium_with": ["solid Hf₃N₄ from the Materials Project", "solid Hf₃O₃N₂ from our own calculations", "solid Hf₇N₈ from OQMD", "solid Hf₄ON₃F₅ (structure by analogy)"]}}, "structure": {"cell": {"a": 8.684, "b": 8.703, "c": 8.708, "alpha": 109.33, "beta": 109.51, "gamma": 109.39}, "sites": [["Hf", "1a", 0, 0, 0], ["Hf", "1a", 0.0101, 0.5, 0.5016], ["Hf", "1a", 0.036, 0.2511, 0.7815], ["Hf", "1a", 0.2265, 0.4716, 0.2614], ["Hf", "1a", 0.2621, 0.2144, 0.4668], ["Hf", "1a", 0.2725, 0.7152, 0.9689], ["Hf", "1a", 0.3003, 0.0375, 0.7523], ["Hf", "1a", 0.4831, 0.7432, 0.7117], ["Hf", "1a", 0.5101, 0.001, 0.4894], ["Hf", "1a", 0.5303, 0.5073, 0.0077], ["Hf", "1a", 0.5488, 0.2533, 0.2856], ["Hf", "1a", 0.7275, 0.9585, 0.2493], ["Hf", "1a", 0.7551, 0.7825, 0.5299], ["Hf", "1a", 0.7696, 0.2968, 0.0369], ["Hf", "1a", 0.7929, 0.5306, 0.7409], ["Hf", "1a", 0.9803, 0.7546, 0.2206], ["O", "1a", 0.0552, 0.9895, 0.766], ["O", "1a", 0.0639, 0.7807, 0.0134], ["O", "1a", 0.2375, 0.7772, 0.7392], ["O", "1a", 0.2675, 0.2704, 0.7287], ["O", "1a", 0.2849, 0.238, 0.2262], ["O", "1a", 0.2885, 0.5127, 0.0482], ["O", "1a", 0.5558, 0.0291, 0.7769], ["O", "1a", 0.7884, 0.2304, 0.2672], ["N", "1a", 0.0089, 0.4627, 0.7349], ["N", "1a", 0.024, 0.5448, 0.2754], ["N", "1a", 0.2409, 0.9575, 0.475], ["N", "1a", 0.2532, 0.4657, 0.5156], ["N", "1a", 0.4645, 0.9669, 0.2257], ["N", "1a", 0.4765, 0.727, 0.45], ["N", "1a", 0.5003, 0.2602, 0.0321], ["N", "1a", 0.5177, 0.7343, 0.9622], ["N", "1a", 0.5436, 0.2743, 0.5446], ["N", "1a", 0.7433, 0.4907, 0.9544], ["N", "1a", 0.7447, 0.7663, 0.7746], ["N", "1a", 0.7518, 0.7271, 0.2706], ["N", "1a", 0.7752, 0.5336, 0.4843], ["N", "1a", 0.7886, 0.047, 0.5361], ["N", "1a", 0.9653, 0.2254, 0.984], ["N", "1a", 0.9786, 0.0157, 0.2351]], "relaxed_in": "r²SCAN", "starting_structure": "a calculated one from the Materials Project"}, "ground_state": {"method": "r²SCAN", "program": "our DFT code", "energy_above_hull_meV_per_atom": 6, "magnetic_order": "none"}, "notes_on_the_results": {"notes": ["Charges from +1 to −1 were calculated, in a supercell of 80 atoms whose images lie 10.0 Å apart. There, at one mean-value k-point, away from Γ, VASP relaxed 13 defect structures with PBEsol, and then, with r²SCAN, the best at each charge that the defect held. A relaxation stops, often at its first step in the second functional, once it is predicted to gain under 4 meV more in the first or 8 meV in the second, and that gain is counted. One that runs out of steps may have up to 50 meV left. The size correction (after Kumagai and Oba) uses a static permittivity of 24 to 26 by axis. Of three sites it is on the one that is lowest at a charge of +1, by 0.20 and 0.27 eV in PBEsol. Its other charges were started only there, and on another site its levels may differ. Of the eight sites that O has, only three were calculated.", "Aligned by the mean electrostatic potential, HSE06's valence-band top lies 0.46 eV below r²SCAN's, and its conduction-band bottom 0.25 eV above r²SCAN's, whose gap is 2.45 eV with the supercell's settings. These values leave out spin–orbit coupling, which hardly changes the ground state's gap. Unless it is said below, a deep level stays put while those edges move, so its depth changes by that edge's shift.", "At a charge of +1, it has 4 Hf at 2.27 to 2.46 Å, 1 O at 2.68 Å and 1 N at 2.71 Å, where O had 4 Hf at 2.17 to 2.31 Å, 1 O at 2.73 Å and 1 N at 2.76 Å. At a charge of −1, it has 4 Hf at 2.24 to 2.54 Å, 1 O at 2.68 Å and 1 N at 2.69 Å, where O had 4 Hf at 2.17 to 2.31 Å, 1 O at 2.73 Å and 1 N at 2.76 Å.", "These energies put the crystal 3 meV per atom above its competing phases of other formulas, which is within the functional's error, so it is taken as level with them, which narrows the chemical potentials' range or fixes them.", "At a charge of −1 the extra electrons spread widely from each of the search's usual starting structures that settled in PBEsol, whose conduction band lies too low. So four distorted starting structures were relaxed again at a k-point where that band lies 0.51 eV higher. The lowest structure that kept those electrons localised was relaxed in r²SCAN at the usual k-point, and kept them there too.", "At a charge of −1, but for the move of the conduction-band bottom to HSE06's, electrons are bound hardly more deeply than in the perfect crystal, if at all, and may lie on the host. So that charge isn't counted. Whether a charge more negative than +1 is stable isn't known, since that turns on an energy that this method can't give.", "These numbers aren't settled, and are only for information. With the Fermi level at the valence-band top, the formation energy came out at 4.48 eV at a charge of −1. Counted from the valence-band top, the runs put the level (+1/−1) at 2.98 eV.", "F₂, N₂ and O₂ are taken as no richer than at 1000 K and 1 bar, and all else is at 0 K. With the Fermi level less than 1.49 eV above the valence-band top its energy is below zero, so it would form until it had pushed the Fermi level back.", "Only the nearest neighbours are listed, so longer bonds may be left out. HSE06 often makes so wide a gap too narrow, by a few tenths of an eV or, in the widest, by over 2 eV, so levels may lie further from one edge or both than is given, and one just inside the true gap may be missed. The edges' error also passes into the formation energies of charged states, and of those with a shallow or localised carrier.", "The remaining notes are on the crystal's structure and ground state.", "The crystal lies 6 meV per atom above another structure of this formula, one from the Materials Project in space group P1 too but with its atoms arranged differently."], "on_the_method": {"known_error": "Twenty donors' levels were 0.15 eV from measured ones on average, but the seven deeper than 0.1 eV were 0.4 off and the worst 1.4; formation energies were 0.5 eV off for Schottky and Frenkel pairs, nearly all in halides, and a like calculation of neutral oxygen vacancies was 0.8 eV off."}}, "run_times": {"this_property": ["Our DFT code, r²SCAN single point (40 atoms, 3×3×3 k-mesh): 17 s on 16 vCPUs (AMD EPYC).", "Our DFT code, HSE06 single point with band energies (40 atoms, 3×3×3 k-mesh, bands at 3 k-points): 11 min on 32 vCPUs (Intel Xeon).", "Our DFT code, r²SCAN single point with band energies (40 atoms, 48 k-points, bands at 4 k-points): 1.7 min on 16 vCPUs (Intel Xeon).", "Our DFT code, r²SCAN DFPT Γ-point phonons, permittivity and Born charges with their ground state (40 atoms, 3×3×3 k-mesh, further k-points of its own for the field's response): 9.5 min on 16 vCPUs (AMD EPYC).", "pydefect, finite-size charge corrections, 13 runs: 1 to 3 s each on 4 vCPUs, summing to 30 s.", "Its runs, timed or not, include those on the perfect crystal, and any on an element, but not those behind its hull of competing phases."]}}